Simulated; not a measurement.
{"formula": "Ag3MnI2Cl6", "space_group": "C2/m", "property": "band gap", "method": {"name": "HSE06, without phonons or spin–orbit coupling", "program": "dft", "known_error": "In our tests HSE06 left no gap in two magnets that are measured to have one of about 1 eV or more."}, "notes": ["The calculation keeps the crystal's symmetry, so it could miss a gap that needs orbitals or charges to order, or atoms to pair.", "The remaining notes are on the crystal's structure and ground state.", "r²SCAN+U+rVV10 can choose the wrong magnetic order, or give one to a crystal that really has none."], "caution": "Some of these results are doubtful; see the notes after them.", "values": {"band_gap_eV": 0.0, "sizes_of_the_largest_moments_within_atomic_spheres_μB": {"Mn": 3.87, "I": 0.3, "Ag": 0.27, "Cl": 0.11}}, "structure": {"cell": {"a": 13.427, "b": 7.475, "c": 5.958, "beta": 86.3}, "sites": [["Ag", "2a", 0, 0, 0], ["Ag", "4f", 0.25, 0.25, 0.5], ["Mn", "2d", 0, 0.5, 0.5], ["I", "4i", 0.1838, 0, 0.1931], ["Cl", "4i", 0.365, 0, 0.7568], ["Cl", "8j", 0.0822, 0.2573, 0.7173]], "relaxed_in": "r²SCAN+U+rVV10 (U = 1.7 eV on Mn)", "starting_structure": "a calculated one from the Alexandria database"}, "ground_state": {"method": "r²SCAN+U+rVV10", "program": "dft", "energy_above_hull_meV_per_atom": 87, "band_gap_eV": 0.0, "band_gap_with_spin_orbit_eV": 0.0, "magnetic_order": "ferromagnetic"}, "notes_on_the_results": {"notes": ["It isn't counted as a half-metal in HSE06: the majority spin has a gap of 0.11 eV, but the Fermi level lies at or beyond its upper edge.", "HSE06's run for the gap ends with other moments than the ground state's: the net moment per formula unit goes from 2.72 to 2.04 μB.", "The remaining notes are on the crystal's structure and ground state.", "The crystal comes out as a metal with its U, which suits insulators: a U favours moments, and an order of charges or orbitals that would open a gap can be missed."]}, "run_times": {"this_property": ["HSE06 single point with band energies, 2 runs (12 atoms, 48 k-points, bands at 11 k-points, spin-polarised): 39 s to 1.7 min each on 16 vCPUs.", "PBEsol+U single point, 2 runs (12 atoms, 9 k-points, spin-polarised): 10 s each on 4 vCPUs (Intel Xeon).", "PBEsol+U search for the lowest filling of the orbitals (12 atoms, 9 k-points, spin-polarised, light settings): 59 s on 4 vCPUs (Intel Xeon).", "Together these used 42 vCPU-minutes."]}}